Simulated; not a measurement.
{"formula": "KScO2", "space_group": "R-3m", "property": "surface energy and band edges", "of": {"face": "(1 0 -1 4)", "termination": "O, with KSc at 0.23 Å beneath it as cut"}, "method": {"name": "r²SCAN on a slab, with HSE06 for the band edges that are marked so", "program": "dft", "known_error": "In our tests on ten faces, ionisation energies were on average 0.4 eV off in HSE06 and 0.8 in r²SCAN, and up to 1.1 and 1.7 too low (MgO), and seven faces' affinities 0.3 and 0.4 eV off on average, and up to 0.9 and 1.2; the surface energy is untested."}, "notes": ["The band edges are the crystal's own, and leave out the face's states in the gap.", "The cut breaks 8.7 K–O (2.70 Å) and 8.7 Sc–O (2.15 Å) bonds per nm², for the two new faces together.", "The slab is bare and stoichiometric. A learned potential (PET-OMat) chose its cut and starting positions, from which r²SCAN relaxed it, with its middle held. A reconstruction may have been missed.", "The remaining notes are on the crystal's structure and ground state.", "The gap in r²SCAN is typically 20 to 30% too narrow, by our tests."], "structure": {"cell": {"a": 3.213, "c": 18.314}, "sites": [["K", "3a", 0, 0, 0], ["Sc", "3b", 0, 0, 0.5], ["O", "6c", 0, 0, 0.226]], "relaxed_in": "r²SCAN", "starting_structure": "a calculated one from the Materials Project", "slab": {"atoms": 40, "thickness_A": 23.8, "surface_cell": {"a": 3.21, "b": 7.14, "gamma": 90.0}}}, "values": {"surface_energy_J_per_m2": 0.62, "ionisation_energy_eV": 4.28, "electron_affinity_eV": 0.1, "ionisation_energy_hse06_eV": 4.92, "electron_affinity_hse06_eV": -0.44, "filled_surface_states_above_valence_top_eV": 0.16, "tensile_surface_stress_averaged_over_directions_N_per_m": 1.4, "outer_atoms_move_out_from_slab_middle_A": {"O": -0.1}}, "ground_state": {"method": "r²SCAN", "program": "dft", "energy_above_hull_meV_per_atom": 0, "magnetic_order": "none"}, "run_times": {"this_property": ["The learned potential PET-OMat, first guess at the structure, which DFT may not use (4 atoms): 9 s on 4 vCPUs (AMD EPYC).", "The learned potential PET-OMat, screening and relaxations of candidate slabs, 3 runs (at most 128 atoms): from 26 s (1 face) to 2.5 min (13 faces) on 16 vCPUs (AMD EPYC), summing to 4.0 min.", "r²SCAN relaxation in a fixed cell, 6 runs (cell with vacuum): from 9 s (24 atoms, 15 k-points, 5 steps) to 27 s (64 atoms, 9 k-points, 4 steps) on 16 vCPUs (AMD EPYC), summing to 1.7 min.", "r²SCAN single point, 7 runs: from 6 s (4 atoms, 231 k-points) to 27 s (48 atoms, 4 k-points, cell with vacuum) on 4 vCPUs (AMD EPYC), summing to 94 s.", "r²SCAN single point, 5 runs (cell with vacuum): from 12 s (40 atoms, 21 k-points) to 41 s (64 atoms, 16 k-points) on 16 vCPUs (AMD EPYC), summing to 1.7 min.", "r²SCAN single point with band energies, 3 runs (cell with vacuum): from 24 s (32 atoms, 54 k-points, bands at 37 k-points) to 72 s (64 atoms, 16 k-points, bands at 20 k-points) on 16 vCPUs (AMD EPYC), summing to 2.1 min.", "r²SCAN single point with band energies, 2 runs (4 atoms, bands at 1 k-point): 4 s (100 k-points) and 5 s (196 k-points) on 4 vCPUs (AMD EPYC).", "HSE06 single point with band energies (4 atoms, 100 k-points, bands at 4 k-points): 6 s on 16 vCPUs (AMD EPYC).", "HSE06 single point, 3 runs (cell with vacuum): from 18 s (24 atoms, 15 k-points) to 47 s (48 atoms, 4 k-points) on 16 vCPUs (AMD EPYC), summing to 84 s.", "Together these used 3.1 vCPU-hours.", "These runs were for 3 cuts of its faces together."]}}